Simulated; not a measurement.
{"formula": "Sc4GaGeN2", "space_group": "P-6m2", "property": "electric field gradients and quadrupole couplings", "method": {"name": "r²SCAN", "program": "dft", "known_error": "In our tests on 74 crystals, 83 quadrupole couplings of various elements lay typically 10% from the measured ones, and within 25% four times in five, though small ones can be far off."}, "notes": ["The gradients are for atoms at rest. Vzz is the tensor's principal value of largest size. A coupling is the size of eQVzz/h, for the isotope's tabulated quadrupole moment Q (Stone, IAEA, INDC(NDS)-0833, 2021). A site's number counts its element's sites in the structure's order."], "caution": "Some of these results are doubtful; see the notes after them.", "structure": {"cell": {"a": 3.23, "c": 13.752}, "sites": [["Sc", "2g", 0, 0, 0.3426], ["Sc", "2h", "1/3", "2/3", 0.1649], ["Ga", "1a", 0, 0, 0], ["Ge", "1d", "1/3", "2/3", 0.5], ["N", "2i", "2/3", "1/3", 0.2544]], "relaxed_in": "r²SCAN", "starting_structure": "a calculated one from the Open Quantum Materials Database"}, "values": {"sites": {"Sc1": {"Vzz_1e21_V_per_m2": 0.14, "asymmetry": 0.0, "isotope": "45Sc", "quadrupole_coupling_size_MHz": 0.734, "highest_NQR_line_MHz": 0.157}, "Sc2": {"Vzz_1e21_V_per_m2": 0.54, "asymmetry": 0.0, "isotope": "45Sc", "quadrupole_coupling_size_MHz": 2.9, "highest_NQR_line_MHz": 0.621}, "Ga": {"Vzz_1e21_V_per_m2": -18.5, "asymmetry": 0.0, "Vzz_axis": "along c", "isotope": "69Ga", "quadrupole_coupling_size_MHz": 76.6, "highest_NQR_line_MHz": 38.3}, "Ge": {"Vzz_1e21_V_per_m2": -23.7, "asymmetry": 0.0, "isotope": "73Ge", "quadrupole_coupling_size_MHz": 112, "highest_NQR_line_MHz": 18.7}, "N": {"Vzz_1e21_V_per_m2": 0.26, "asymmetry": 0.0, "isotope": "14N", "quadrupole_coupling_size_MHz": 0.129, "highest_NQR_line_MHz": 0.097}}}, "ground_state": {"method": "r²SCAN", "program": "dft", "energy_above_hull_meV_per_atom": 113, "magnetic_order": "none"}, "notes_on_the_results": {"notes": ["By Löwdin's projections, Ga's p orbital along the axis of Vzz holds 1.16 electrons, and the two across it 0.64 each on average. These counts move charge from anions to cations, so they compare only between sites with like neighbours, and to about 0.03 electron. In our tests such counts followed large changes of a gradient, but not always those of about 10%.", "At Sc1, Sc2, Ge and N, a coarser mesh of k-points may change the gradient by up to a quarter, or by 0.04 × 10²¹ V/m² where it is small."]}, "run_times": {"this_property": ["r²SCAN single point with electric field gradients (8 atoms, 3,750 k-points): 16 s on 16 vCPUs (AMD EPYC).", "r²SCAN single point with electric field gradients (8 atoms, 2,000 k-points): 20 s on 4 vCPUs (AMD EPYC).", "r²SCAN single point (8 atoms, 900 k-points): 31 s on 4 vCPUs (AMD EPYC).", "Together these used 7.7 vCPU-minutes."]}}